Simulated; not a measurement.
{"formula": "V2CrFe", "space_group": "Fm-3m", "property": "magnetic ground state among collinear orders", "method": {"name": "r²SCAN", "program": "dft", "known_error": "On metals of V to Ni other than oxides and halides in our tests, it told rightly whether a magnet has a net moment or is an antiferromagnet in 82 of 96, made strong magnets' net moments 14% too large on average, and gave moments to 13 of 22 that have no magnetic order. Its competing phases and elements may have used any of our builds. Put on one zero, their energies agreed within 0.13 meV per atom in nine of ten, but about one magnetic run in fifty ended in another state."}, "notes": ["The moments are spins alone, and a site's is that within a sphere whose radius is about 0.4 of its atom's shortest bond.", "The polarisation is averaged over about 0.1 eV.", "Moments that are too large can reverse the polarisation's sign, as they do in iron.", "r²SCAN puts the magnetic metals Cr, Fe and Co too low in energy beside many of their compounds, so one that has been made can seem unstable, most of all where that element is among its competing phases.", "In our tests r²SCAN made most magnetic metals' net moments too large, a few by over half. A weak moment can be several times too large, and even a large one may not be real."], "caution": "Some of these results are doubtful; see the notes after them.", "values": {"magnetic_order": "ferrimagnetic", "kind_of_order_is_decided_in_this_method": true, "net_moment_μB_per_formula_unit": 0.58, "magnetisation_T": 0.13, "site_moments_μB": {"V": -1.47, "Cr": 1.8, "Fe": 2.32}, "spin_polarisation_at_fermi_level_percent": 14, "list_of_orders": [{"order": "the ground state's order (spins opposed in all of the Cr–V pairs at 2.55 Å and none of the Fe–Fe pairs at 4.16 Å)", "energy_meV_per_magnetic_atom": 0}, {"order": "spins opposed in 2/3 of the Fe–Fe pairs at 4.16 Å (no moment on V, 0.1 μB on Cr and 0.7 μB on Fe)", "energy_meV_per_magnetic_atom": 92}, {"order": "no moments", "energy_meV_per_magnetic_atom": 92}]}, "structure": {"cell": {"a": 5.881}, "sites": [["V", "8c", 0.25, 0.25, 0.25], ["Cr", "4a", 0, 0, 0], ["Fe", "4b", 0.5, 0.5, 0.5]], "relaxed_in": "r²SCAN", "starting_structure": "a calculated one from the Open Quantum Materials Database"}, "ground_state": {"method": "r²SCAN", "program": "dft", "energy_above_hull_meV_per_atom": 8}, "notes_on_the_results": {"notes": ["By their coarse meshes of k-points, the list's energies can be several meV off.", "Spins are opposed in all of the Cr–V pairs at 2.55 Å and in all of the Fe–V pairs at 2.55 Å.", "This is the lowest state found from 17 collinear starts. The list's distances and energies, per V or Cr or Fe atom, are from rougher runs with fewer k-points, on the structure relaxed from parallel spins. Some spins of a parallel start turned over by themselves, so there is no relaxed parallel state to compare with."]}}